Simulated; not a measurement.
{"formula": "AgAu6", "space_group": "R-3", "property": "orbital make-up of the electronic states", "method": {"name": "r²SCAN, with Löwdin's projections of the states", "program": "our DFT code", "known_error": "In our tests on 61 crystals, our DFT code and VASP agreed within 0.05 eV on a centre and 1 point on a share nine times in ten, but another choice of orbitals often changes a share by 10 to 60% of itself, and typically moves a centre by 0.1 eV, or by 0.3 for an early metal's d and 0.7 for a metal's p."}, "notes": ["Our DFT code projects the states on free atoms' orbitals, made orthogonal by Löwdin's method, and our own script averages over energy, so counts and shares are approximate.", "A shell's centre is the mean energy of the middle 80% of its filled states, over all its element's atoms, and its marks are the means around their 10% and 90% points. Its count includes its share of the bonds, so a formally empty shell has one too.", "Energies are from the Fermi level, and states are counted down to −12 eV. A shell may have gaps between its marks, so its centre is a mean and needn't be a level. Weight in a distant band can pull a mark far out, and the centre too.", "Densities of states are of both spins, and are converged to about 5%, except beside narrow peaks and in dips. Those at the Fermi level are averaged over about 0.1 eV, so beside a steep edge they take in its tail.", "These states are calculated without spin–orbit coupling, which would split Au 5d."], "caution": "Some of these results are doubtful; see the notes after them.", "values": {"filled_shells": {"Ag 4d": {"electrons_per_atom": 9.9, "centre_eV": -4.56, "lower_mark_eV": -6.1, "upper_mark_eV": -3.0}, "Au 5d": {"electrons_per_atom": 9.8, "centre_eV": -4.26, "lower_mark_eV": -6.2, "upper_mark_eV": -2.4}}, "states_at_the_fermi_level_per_eV_per_atom": 0.27, "mean_states_per_eV_per_atom_in_ranges_from_the_fermi_level": {"−1.5 to 0 eV": 0.25, "−0.3 to 0 eV": 0.27, "0 to 0.3 eV": 0.27, "0 to 1.5 eV": 0.26}, "shares_at_the_fermi_level_percent": {"Au 5d": 26, "Ag 4d": 2, "the rest": 72}, "states_at_the_fermi_level_per_eV_per_atom_of_its_element": {"Ag 4d": 0.044, "Au 5d": 0.081}}, "structure": {"cell": {"a": 12.29, "c": 2.825}, "sites": [["Ag", "3a", 0, 0, 0], ["Au", "18f", 0.0501, 0.8112, 0.6466]], "relaxed_in": "r²SCAN", "starting_structure": "a calculated one from the Alexandria database"}, "ground_state": {"method": "r²SCAN", "program": "our DFT code", "energy_above_hull_meV_per_atom": 30, "magnetic_order": "none"}, "notes_on_the_results": {"notes": ["Within 1.5 eV of the Fermi level the density of states, per eV and atom and averaged over about 0.1 eV, is highest (0.27) at +1.25 eV. Within 1.5 eV of the Fermi level it is lowest (0.23) at −1.20 eV.", "The rest of the states lies in shells that aren't named, such as most elements' outer s, or in no orbital, as between the atoms. At the Fermi level it is so large that the named shells are a poor description. Most metals' empty p shells aren't projected on, so their neighbours' counts and shares take in part of that weight."]}, "run_times": {"this_property": ["Our DFT code, r²SCAN single point with density of states (7 atoms, 13×13×13 k-mesh, 24×24×24 k-mesh for the density of states): 81 s on 16 vCPUs (AMD EPYC)."]}}